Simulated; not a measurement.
{"film": "amorphous TeO₂", "guest": "Au", "method": "Plane-wave PAW DFT in our DFT code, at Γ, in fixed periodic cells with one added atom of the guest. Many starts were proposed by a learned potential, and r²SCAN found every structure here, with a cutoff of 330 eV, coarse grids and a held total spin. Energies are single points at those structures, with a free spin and the program's search for lower electronic states, in r²SCAN, r²SCAN+rVV10 and PBEsol at 570 eV, and in HSE06 and DD-PBE0 at 510 eV. (The cutoffs are smooth, and the program's warnings quote their upper ends, 10% higher.) Another method may prefer another site, spin or path than r²SCAN's. DD-PBE0 is PBE0 with 1/ε∞ of exact exchange, here 0.22. A full shell with a wide gap was tested for a magnetic state only in r²SCAN. There is no spin–orbit coupling, and no thermal or zero-point term. A cell's highest filled and lowest empty Kohn–Sham levels are given where they lie at the guest, shifted for its images, which can put them outside the gap.", "cells": "The film is modelled by 6 periodic cells, with no surface, which were chosen from 8 for a low energy and a wide gap. First the learned potential PET-MAD-S 1.6 quenched them from the melt at a median rate of about 50 K/ps, with springs to keep hot anions from pairing. r²SCAN, in an earlier build of our DFT code, then aged each by keeping whichever of over 100 local disturbances lowered it, and r²SCAN+rVV10 relaxed it to zero stress. This record uses 2 of them.", "check_against_measurements": "We found no measured energy of solution or charge level to check these against. Ten ions' bonds in silica, two silicate glasses and As₂Se₃ were a mean of 3.7% from those in X-ray absorption, and mostly too long, which missed our mark of 3%. The measured ions have compensating charges nearby, which these lack, and six are in a glass of another composition.", "known_errors": "Cells scatter by a median 0.14 eV, and in 10 trials another seed's first search moved the stablest energy by a mean of 0.15 eV (each about 6% of a typical one), and at worst by 0.65 eV. In cells four times as large, 9 energies at charge +1 moved by a mean of 0.02 eV (about 1%), 16 at +2 by 0.10 eV (2%), and 10 at higher charges by 0.25 eV (5%), and at worst by 0.53 eV. About a tenth of charged sites have a potential that is centred away from the guest, and can be further off. VASP's r²SCAN, at the same structures, differed from 21 energies of solution by a mean of 0.04 eV (1.5%). A search twice as hard found a site over 0.1 eV lower for 16 of 81 charges, and ended that much higher for 3. Real films have rarer and deeper sites, and other defects, than a few small cells do, and their density may differ.", "film_alone": {"atoms_in_a_cell": {"O": 68, "Te": 34}, "density_g_per_cm3": 5.61, "r²SCAN_permittivity_at_Γ_as_a_median_of_three_cells": {"static": 24.56, "optical": 4.49}, "gap_at_Γ_eV": {"r²SCAN": 3.12, "r²SCAN+rVV10": 3.09, "PBEsol": 2.74, "HSE06": 3.91, "DD-PBE0": 4.42}}, "definitions": "An energy of solution is that of moving one atom from its own crystal (fcc Au, relaxed in each semilocal method on a dense mesh), or from the vacuum, to the lowest site found in a cell. Any electrons go to or from the middle of that method's gap. A real contact sets another Fermi level, and each eV higher adds the charge × 1 eV, so a negative energy needn't mean that the metal dissolves. A charge is the whole cell's, and needn't be the guest's oxidation state. Its images are corrected by Kumagai and Oba's scheme. Charges from −1 to +3 were tried. A learned potential relaxed over 100 starts in a cell, in its voids and its bonds, and at each charge r²SCAN relaxed the lowest few and some others. In cell 1 r²SCAN also started from low sites found there for Ru, Ir and Al. In cell 2 r²SCAN also started from low sites found there for Rh, Ni and Mo. The guest replaces no atom, so a slow reaction with the film could end lower. A charge has values only if r²SCAN leaves no loose electron, hole or spin in the film in at least half of the cells, though the film's own bonds may take up or give a pair of electrons. A level under 0 or over the gap lies in a band. Two of the film's atoms count as bonded up to 0.33 Å over their covalent radii's sum, unless both are Si, Ge, B or P and they share two or more N, O or C neighbours. A bond is listed as broken or made only if their distance also changes by over 0.5 Å, and a metal's contacts with metals, Si or Ge aren't listed.", "stablest_charge_at_mid-gap": {"r²SCAN": "+1", "r²SCAN+rVV10": "+1", "PBEsol": "+1", "HSE06": "+1", "DD-PBE0": "+1"}, "its_mean_energy_of_solution_eV": {"from_its_crystal": {"r²SCAN": 1.52, "r²SCAN+rVV10": 1.42, "PBEsol": 1.39}, "from_the_free_atom": {"r²SCAN": -1.91, "r²SCAN+rVV10": -2.4, "PBEsol": -2.34, "HSE06": -1.41, "DD-PBE0": -1.42}}, "references'_moments_μB": {"the_free_atom": 1.0}, "mean_charge_levels_over_the_valence_edge_eV": {"r²SCAN": {"+3/+1": 0.74, "+1/−1": 1.6}, "r²SCAN+rVV10": {"+3/+1": 0.76, "+1/−1": 1.6}, "PBEsol": {"+3/+1": 0.68, "+1/−1": 1.42}, "HSE06": {"+3/+1": 1.13, "+1/−1": 2.13}, "DD-PBE0": {"+3/+1": 1.38, "+1/−1": 2.37}}, "methods_agree_on": {"the_stablest_charge": true, "the_sign_from_its_crystal": true, "the_sign_from_the_free_atom": true}, "by_charge": {"−1": {"mean_from_its_crystal_eV": {"r²SCAN": 1.6, "r²SCAN+rVV10": 1.52, "PBEsol": 1.49}, "mean_from_the_free_atom_eV": {"r²SCAN": -1.82, "r²SCAN+rVV10": -2.3, "PBEsol": -2.24, "HSE06": -1.07, "DD-PBE0": -1.1}, "r²SCAN_lowest_sites": {"cell 1": {"from_its_crystal_eV": 1.67, "charge_correction_in_that_eV": 0.04, "film's_bonds_changed": {"made": {"Te–O": 1}}, "neighbours_Å": "O 2.37, Te 2.49, Te 3.08", "guest's_Bader_charge_e": 0.06, "cell's_moment_μB": 0, "atoms_within_3.6_Å_of_the_guest_xyz": "O 2.11 0.63 0.89; Te -2.37 -0.75 0.12; O 0.28 2.61 0.11; O 1.24 1.30 -2.11; O 0.35 -2.27 1.97; Te -0.37 1.20 2.81; O 2.46 -1.99 0.49; Te 0.33 -0.16 -3.24; O 1.85 -1.17 -2.44; O -2.17 -2.50 1.16; O -2.55 -2.06 -1.31; O 0.35 -3.47 -0.59; O -3.22 0.39 -1.44"}, "cell 2": {"from_its_crystal_eV": 1.53, "charge_correction_in_that_eV": 0.04, "film's_bonds_changed": {"broken": {"Te–O": 2}, "made": {"Te–O": 1}}, "neighbours_Å": "O 2.20, Te 2.51, Te 3.32", "guest's_Bader_charge_e": 0.03, "cell's_moment_μB": 0, "highest_filled_level": {"over_the_film's_valence_edge_eV": 0.67, "share_on_the_guest": 0.34}, "atoms_within_3.6_Å_of_the_guest_xyz": "O 0.29 -1.69 1.37; Te 0.21 1.63 -1.90; O 2.15 0.00 1.53; O 1.26 -1.33 -2.07; O -1.20 2.21 1.31; O -0.73 0.52 -3.14; Te -3.30 -0.18 -0.25; Te -0.68 -1.72 -2.81; O -1.42 2.69 -1.60; Te 2.05 -1.91 2.15; O -2.63 0.10 2.42"}}}, "0": {"mean_from_its_crystal_eV": {"r²SCAN": 2.13, "r²SCAN+rVV10": 2.03, "PBEsol": 2.02}, "mean_from_the_free_atom_eV": {"r²SCAN": -1.29, "r²SCAN+rVV10": -1.79, "PBEsol": -1.71, "HSE06": -0.51, "DD-PBE0": -0.55}, "r²SCAN_lowest_sites": {"cell 1": {"from_its_crystal_eV": 2.15, "film's_bonds_changed": "none", "neighbours_Å": "O 2.40, Te 2.64, Te 2.92", "guest's_Bader_charge_e": 0.02, "cell's_moment_μB": 1.0, "guest's_Hirshfeld_moment_μB": 0.29, "highest_filled_level": {"over_the_film's_valence_edge_eV": 1.33, "share_on_the_guest": 0.3}, "lowest_empty_level": {"over_the_film's_valence_edge_eV": 1.85, "share_on_the_guest": 0.31}, "atoms_within_3.6_Å_of_the_guest_xyz": "O -1.25 -0.56 1.97; Te 2.60 0.19 -0.43; O -0.71 2.49 0.78; O 1.34 1.22 2.15; Te -0.78 -2.58 -1.13; O -2.12 -1.26 -1.81; Te -3.20 -0.47 0.67; O 2.82 -1.30 1.18; O 2.66 -1.34 -1.56; Te -1.13 1.50 -2.82; Te -0.09 -1.47 3.13"}, "cell 2": {"from_its_crystal_eV": 2.12, "film's_bonds_changed": "none", "neighbours_Å": "O 2.38, O 2.44, O 2.50, O 2.61, Te 2.63", "guest's_Bader_charge_e": 0.26, "cell's_moment_μB": 1.0, "guest's_Hirshfeld_moment_μB": 0.31, "highest_filled_level": {"over_the_film's_valence_edge_eV": 0.91, "share_on_the_guest": 0.3}, "lowest_empty_level": {"over_the_film's_valence_edge_eV": 1.48, "share_on_the_guest": 0.33}, "atoms_within_3.6_Å_of_the_guest_xyz": "O 0.12 -1.94 1.37; O -1.32 1.69 1.16; O 1.91 -0.18 1.60; O 0.98 -1.55 -1.86; Te 0.03 1.54 -2.14; O -0.96 0.22 -3.02; O -1.71 2.37 -1.63; Te 3.30 0.57 0.42; Te -0.95 -1.94 -2.74; Te 1.85 -2.13 2.20"}}}, "+1": {"mean_from_its_crystal_eV": {"r²SCAN": 1.52, "r²SCAN+rVV10": 1.42, "PBEsol": 1.39}, "mean_from_the_free_atom_eV": {"r²SCAN": -1.91, "r²SCAN+rVV10": -2.4, "PBEsol": -2.34, "HSE06": -1.41, "DD-PBE0": -1.42}, "r²SCAN_lowest_sites": {"cell 1": {"from_its_crystal_eV": 1.62, "charge_correction_in_that_eV": 0.02, "film's_bonds_changed": {"broken": {"Te–O": 1}}, "neighbours_Å": "O 1.99, O 2.02, Te 2.97", "guest's_Bader_charge_e": 0.44, "cell's_moment_μB": 0, "atoms_within_3.6_Å_of_the_guest_xyz": "O 1.59 1.16 -0.27; O -1.55 -1.28 0.17; Te -0.49 -2.89 -0.29; Te -1.89 1.25 1.93; O 2.85 -1.12 0.28; O 2.04 0.70 2.24; O 0.90 0.98 -2.92; O -0.85 -2.43 -2.10; Te 3.22 0.71 0.71; O -0.33 3.33 0.71; Te 1.16 2.62 -2.00; Te -2.21 -0.26 -2.72; O -2.95 1.96 0.56"}, "cell 2": {"from_its_crystal_eV": 1.41, "charge_correction_in_that_eV": 0.03, "film's_bonds_changed": "none", "neighbours_Å": "O 2.02, O 2.03, Te 3.16", "guest's_Bader_charge_e": 0.45, "cell's_moment_μB": 0, "atoms_within_3.6_Å_of_the_guest_xyz": "O -1.67 1.13 0.08; O 1.75 -1.01 0.18; O -0.05 -2.77 0.30; Te 0.78 3.02 0.52; Te 3.25 0.01 -0.79; Te -2.20 0.90 2.39; O -3.01 -0.66 1.52; Te 1.66 -2.87 1.12"}}}, "+2": {"mean_from_its_crystal_eV": {"r²SCAN": 2.59, "r²SCAN+rVV10": 2.47, "PBEsol": 2.44}, "mean_from_the_free_atom_eV": {"r²SCAN": -0.84, "r²SCAN+rVV10": -1.34, "PBEsol": -1.29, "HSE06": -0.38, "DD-PBE0": -0.38}, "r²SCAN_lowest_sites": {"cell 1": {"from_its_crystal_eV": 2.57, "charge_correction_in_that_eV": 0.04, "film's_bonds_changed": {"broken": {"Te–O": 4}, "made": {"Te–O": 3}}, "neighbours_Å": "O 2.02, O 2.03, Te 3.16, Te 3.34", "guest's_Bader_charge_e": 0.48, "cell's_moment_μB": 1.0, "atoms_within_3.6_Å_of_the_guest_xyz": "O -0.27 -0.65 -1.89; O 0.49 0.66 1.85; O -2.17 0.65 2.18; O 0.21 2.17 -2.26; Te -0.85 2.93 -0.84; O 2.96 1.24 -0.27; Te -2.88 -1.16 1.22; Te 1.80 -2.81 -0.61; O 0.55 -3.29 0.71; Te -1.47 -2.15 -2.26; Te 2.46 -0.18 2.44; Te -0.73 1.27 3.25"}, "cell 2": {"from_its_crystal_eV": 2.61, "charge_correction_in_that_eV": 0.16, "film's_bonds_changed": {"broken": {"Te–O": 4}, "made": {"Te–O": 3}}, "neighbours_Å": "O 2.03, O 2.08, O 2.27, O 2.28", "guest's_Bader_charge_e": 0.91, "cell's_moment_μB": 1.0, "guest's_Hirshfeld_moment_μB": 0.49, "highest_filled_level": {"over_the_film's_valence_edge_eV": 0.35, "share_on_the_guest": 0.38}, "lowest_empty_level": {"over_the_film's_valence_edge_eV": 1.38, "share_on_the_guest": 0.47}, "atoms_within_3.6_Å_of_the_guest_xyz": "O 1.03 1.63 0.64; O -1.10 -1.71 -0.40; O 0.53 -0.86 2.04; O 0.31 1.28 -1.87; O 2.78 -1.44 0.40; Te -2.96 -1.27 0.03; Te 2.28 -0.17 2.32; O -2.41 -1.17 1.87; Te 1.99 2.49 -0.77"}}}, "+3": {"mean_from_its_crystal_eV": {"r²SCAN": 3.15, "r²SCAN+rVV10": 3.0, "PBEsol": 2.77}, "mean_from_the_free_atom_eV": {"r²SCAN": -0.28, "r²SCAN+rVV10": -0.81, "PBEsol": -0.96, "HSE06": 0.24, "DD-PBE0": 0.24}, "r²SCAN_lowest_sites": {"cell 1": {"from_its_crystal_eV": 3.12, "charge_correction_in_that_eV": 0.33, "film's_bonds_changed": {"broken": {"Te–O": 27}, "made": {"Te–O": 26}}, "neighbours_Å": "O 1.98, O 1.99, O 2.03, O 2.04", "guest's_Bader_charge_e": 1.24, "cell's_moment_μB": 0, "lowest_empty_level": {"over_the_film's_valence_edge_eV": 1.98, "share_on_the_guest": 0.38}, "atoms_within_3.6_Å_of_the_guest_xyz": "O 1.41 -1.36 -0.30; O 0.84 0.28 1.78; O -0.71 -0.46 -1.84; O -1.45 1.38 0.38; O 1.62 2.26 -0.03; O -2.11 -0.87 1.64; O -0.82 -2.83 -0.06; Te -1.93 -1.85 -1.31; Te 3.19 1.08 0.27; Te -2.86 0.82 1.63; Te -0.05 -0.30 3.41; Te 1.13 -3.26 -0.03"}, "cell 2": {"from_its_crystal_eV": 3.18, "charge_correction_in_that_eV": 0.36, "film's_bonds_changed": {"made": {"Te–O": 1}}, "neighbours_Å": "O 2.00, O 2.02, O 2.31, Te 2.65", "guest's_Bader_charge_e": 0.69, "cell's_moment_μB": 0, "lowest_empty_level": {"over_the_film's_valence_edge_eV": 1.36, "share_on_the_guest": 0.22}, "atoms_within_3.6_Å_of_the_guest_xyz": "O -0.69 -1.88 -0.04; O 0.79 1.84 0.24; O 2.20 -0.71 -0.03; Te -2.24 1.20 -0.78; O 0.92 0.74 2.45; O -1.02 2.03 -1.96; O -1.94 2.48 0.80; Te 0.70 -3.18 -0.01; Te 2.46 1.77 1.30; O 1.83 -0.16 -2.81; O -2.65 -0.11 -2.08; Te 0.05 -1.33 -3.12; O 1.19 -1.88 2.69; O 1.07 -2.60 -2.09"}}}}, "doubts": ["Some of these results are doubtful; see the notes after them."], "notes_on_the_results": {"doubts": ["At charge +2 in cell 1, in r²SCAN, r²SCAN+rVV10 and PBEsol, a hole lies in the film, or in a new bond between its anions.", "At charge +2 in cell 1, in HSE06 and DD-PBE0, much of the spin lies in the film, away from the guest.", "At charge +2 in cell 1, the program questions the state or energy in r²SCAN, r²SCAN+rVV10, PBEsol, HSE06 and DD-PBE0 (unconfirmed_state)."]}, "run_times": ["the guest's starting places, by geometry alone, 2 runs: 7 to 9 s each on 4 vCPUs (AMD EPYC 9755).", "relaxations with a learned potential, and not DFT, 20 runs (103 atoms): 3 to 21 s each on one shared H100.", "relaxations at each charge, in r²SCAN at the searches' cutoff, in our DFT code, 2 runs (103 atoms): 137 to 144 s each on one H100.", "relaxations at each charge, in r²SCAN at the searches' cutoff, in our DFT code, 10 runs (103 atoms): 241 to 1,291 s each on 4 vCPUs (AMD EPYC 9755).", "relaxations of the film with the guest taken out, in r²SCAN at the searches' cutoff, in our DFT code, 3 runs (102 atoms): 285 to 666 s each on 4 vCPUs (AMD EPYC 9755).", "single points in r²SCAN, with the search for lower states, in our DFT code, 3 runs (102 atoms): 67 to 117 s each on 8 vCPUs (AMD EPYC 9755).", "single points in r²SCAN, then r²SCAN+rVV10, then PBEsol, with the search for lower states, in our DFT code, 12 runs (102 to 103 atoms): 82 to 1,015 s each on 8 vCPUs (AMD EPYC, AMD EPYC 9755).", "single points in HSE06, then DD-PBE0, with the search for lower states, in our DFT code, 2 runs (102 atoms): 13 to 18 s each on one H200.", "single points in HSE06, then DD-PBE0, with the search for lower states, in our DFT code, 10 runs (103 atoms): 15 to 49 s each on one H100.", "the free atom in r²SCAN, in our DFT code (1 atoms): 26 s on 8 vCPUs (AMD EPYC).", "the free atom in r²SCAN+rVV10, in our DFT code (1 atoms): 33 s on 8 vCPUs (AMD EPYC).", "the free atom in PBEsol, in our DFT code (1 atoms): 16 s on 8 vCPUs (AMD EPYC).", "the free atom in HSE06, in our DFT code (1 atoms): 22 s on 8 vCPUs (AMD EPYC).", "the free atom in DD-PBE0, in our DFT code (1 atoms): 31 s on 8 vCPUs (AMD EPYC 9755).", "the guest's own crystal, relaxed in r²SCAN, in our DFT code (1 atoms): 10 s on 8 vCPUs (AMD EPYC).", "the guest's own crystal, relaxed in r²SCAN+rVV10, in our DFT code (1 atoms): 11 s on 8 vCPUs (AMD EPYC).", "the guest's own crystal, relaxed in PBEsol, in our DFT code (1 atoms): 8 s on 8 vCPUs (AMD EPYC)."]}